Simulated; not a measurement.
{"formula": "Zr5Fe2Pt", "space_group": "I4/mcm", "property": "magnetic moments under pressure", "method": {"name": "r²SCAN, from cells of slightly less and more volume with the shape and atoms relaxed, at 0 K", "program": "dft", "known_error": "In our tests of r²SCAN on three strongly magnetic metals, the net moment's fall with pressure was within 12% of the measured one in two of them, but three times too small in YFe₂, and in 29 crystals whose d ln m/d ln V was 1 or more, another meta-GGA found no magnetic order in half, and typically differed by a factor of two in the rest."}, "notes": ["The values leave out spin–orbit coupling.", "The remaining notes are on the crystal's structure and ground state.", "r²SCAN puts the magnetic metals Cr, Fe and Co too low in energy beside many of their compounds, so one that has been made can seem unstable, most of all where that element is among its competing phases.", "r²SCAN can give a metal moments that are too large, or that the real one lacks, and can choose the wrong order."], "values": {"log_moment_slope_with_log_volume": 2.32, "hydrostatic_bulk_modulus_GPa": 119}, "structure": {"cell": {"a": 7.002, "c": 12.432}, "sites": [["Zr", "4c", 0, 0, 0], ["Zr", "16l", 0.1635, 0.6635, 0.1462], ["Fe", "8h", 0.3801, 0.8801, 0], ["Pt", "4a", 0, 0, 0.25]], "relaxed_in": "r²SCAN", "starting_structure": "a calculated one from the Alexandria database"}, "ground_state": {"method": "r²SCAN", "program": "dft", "energy_above_hull_meV_per_atom": 106, "magnetic_order": "antiferromagnetic"}, "notes_on_the_results": {"notes": ["With 2% less and more volume (steps of 0.02 in ln V), and the shape and atoms relaxed, in the same magnetic order, the pressure changes by +2.46 and −2.29 GPa, which is a bulk modulus of 119 GPa. Each 1% of volume changes a by 0.31% and c by 0.37%.", "The integral of the spin density's size, which is 0.95 μB per atom, changes by −4.69% when squeezed and by +4.60% when stretched, so d ln m/d ln V is 2.32."]}, "run_times": {"this_property": ["r²SCAN relaxation in a fixed cell, 7 runs (32 atoms, 150 k-points, spin-polarised): from 90 s (1 step) to 11 min (3 steps) on 16 vCPUs (Intel Xeon), summing to 31 min."]}}